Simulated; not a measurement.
{"formula": "Y5Pt2As", "space_group": "I4/mcm", "property": "relaxed structure and formation energy", "method": {"name": "r²SCAN", "program": "dft", "known_error": "On alloys and other crystals with few anions or none in our tests, it missed measured formation enthalpies by 0.05 eV per atom and volumes by 1.5% on average. Its competing phases and elements may have used any of our builds. Put on one zero, their energies agreed within 0.13 meV per atom in nine of ten, but about one magnetic run in fifty ended in another state."}, "notes": ["A learned potential took the relaxation's first steps, and DFT finished it. No distortion of lower symmetry was looked for, except any that an order of spins or orbitals brings, so the crystal may be unstable against one.", "The values with spin–orbit coupling rest on a further run, with no atom moved. All the others leave it out.", "The hull is built from a list of measured and predicted phases of these elements, in the same method. Most of those were relaxed by a learned potential and then loosely by DFT, which in a few left the potential's cell as it was.", "In our tests the cohesive energies of 22 transition metals missed by 0.4 eV per atom on average, and a compound carries its elements' errors in proportion.", "The states at the Fermi level are averaged over about 0.1 eV.", "A label such as Y1 counts that element's sites, in the structure's order.", "The formation energy is relative to hcp Y (ferromagnetic in r²SCAN, unlike the real metal; the moments lower that metal by about 40 meV per Y atom), fcc Pt and black As (not its usual form).", "Our list of phases has no other structure of this formula, so none was compared."], "structure": {"cell": {"a": 7.685, "c": 13.253}, "sites": [["Y", "4c", 0, 0, 0], ["Y", "16l", 0.1586, 0.6586, 0.1428], ["Pt", "8h", 0.3624, 0.8624, 0], ["As", "4a", 0, 0, 0.25]], "relaxed_in": "r²SCAN", "before_relaxation": {"source": "a guess, made by putting other elements into a known structure and scaling its cell", "space_group": "I4/mcm", "cell": {"a": 7.588, "c": 13.395}, "sites": [["Y", "4c", 0, 0, 0], ["Y", "16l", 0.1568, 0.6568, 0.1387], ["Pt", "8h", 0.3614, 0.8614, 0], ["As", "4a", 0, 0, 0.25]]}}, "values": {"formation_energy_eV_per_atom": -1.114, "energy_above_hull_meV_per_atom": 88, "cohesive_energy_eV_per_atom": 5.47, "band_gap_eV": 0.0, "states_at_fermi_level_per_eV_per_atom": 0.7, "unenhanced_sommerfeld_coefficient_mJ_per_K2_per_mol_of_atoms": 1.64, "density_g_per_cm3": 7.72, "volume_Å3_per_atom": 24.46, "magnetic_order": "none", "formation_energy_with_spin_orbit_eV_per_atom": -1.111, "band_gap_with_spin_orbit_eV": 0.0, "states_at_fermi_level_with_spin_orbit_per_eV_per_atom": 0.71, "dimensions_of_bonding": 3, "is_polar": false, "nearest_neighbours_Å": {"Y–Pt": 2.91, "Y–As": 3.22}, "neighbours": {"Y1": "4 Pt at 2.98 Å, 2 As at 3.31 Å and 8 Y at 3.46 Å", "Y2": "3 Pt (1 at 2.91 and 2 at 2.96 Å), 2 As at 3.22 Å and 7 Y at 3.45 to 3.78 Å", "Pt": "8 Y (2 at 2.91, 4 at 2.96 and 2 at 2.98 Å) and 1 Pt at 2.99 Å", "As": "10 Y (8 at 3.22 and 2 at 3.31 Å)"}, "lowest_mixture_of_other_formulas": [{"formula": "Y2Pt", "space_group": "Pnma", "share_of_atoms": 0.75, "formation_energy_eV_per_atom": -0.998, "structure_is_from": "the Materials Project"}, {"formula": "YAs", "space_group": "Fm-3m", "share_of_atoms": 0.25, "formation_energy_eV_per_atom": -1.816, "structure_is_from": "the Materials Project"}], "energy_above_that_mixture_meV_per_atom": 88}, "notes_on_the_results": {"notes": ["No lower state came from starting with parallel or opposed spins."]}, "run_times": {"relaxation_and_ground_state": ["The learned potential PET-MAD, first guess at the structure, which DFT may not use (16 atoms): 11 s on 4 vCPUs (AMD EPYC).", "r²SCAN single point, 3 runs (16 atoms): from 18 s (3×3×3 k-mesh, spin-polarised) to 62 s (245 k-points) on 4 vCPUs (Intel Xeon), summing to 1.9 min.", "r²SCAN single point, 8 runs (16 atoms, 5×5×5 k-mesh, spin-polarised, light settings): 8 to 26 s each on 16 vCPUs, summing to 2.2 min.", "r²SCAN relaxation (16 atoms, 5×5×5 k-mesh, 6 steps): 22 s on 16 vCPUs (Intel Xeon).", "r²SCAN single point with band energies (16 atoms, 5×5×5 k-mesh, bands at 70 k-points): 9 s on 16 vCPUs (AMD EPYC).", "r²SCAN single point with density of states (16 atoms, 75 k-points, 600-point k-mesh for the density of states): 17 s on 16 vCPUs (Intel Xeon).", "r²SCAN+SOC single point with density of states (16 atoms, 75 k-points, 600-point k-mesh for the density of states): 40 s on 16 vCPUs (Intel Xeon).", "Together these used 67 vCPU-minutes."]}}